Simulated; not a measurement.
{"formula": "Ti2NbCu2Zn2", "space_group": "C2/m", "property": "electric field gradients and quadrupole couplings", "method": {"name": "r²SCAN", "program": "dft", "known_error": "In our tests on 74 crystals, none a known magnet or with a U, 83 quadrupole couplings lay typically 10% from the measured ones, but small ones can be far off, and in four salts with nearly degenerate d orbitals Fe's Mössbauer splittings were mostly 1.6 to 3 times too large."}, "notes": ["The gradients are for atoms at rest. Vzz is the tensor's principal value of largest size. A coupling is the size of eQVzz/h, for the isotope's tabulated quadrupole moment Q (Stone, IAEA, INDC(NDS)-0833, 2021).", "The gradients are those of the magnetic state, whose order, uneven filling of the orbitals or slight distortion can give a site a gradient or an asymmetry that the structure's symmetry forbids. Where it makes a site's atoms differ, the largest is given. An NQR line leaves out the hyperfine field of that order, which would split it.", "The remaining notes are on the crystal's structure and ground state.", "r²SCAN can give a metal moments that are too large, or that the real one lacks, and can choose the wrong order."], "caution": "Some of these results are doubtful; see the notes after them.", "values": {"sites": {"Ti": {"Vzz_1e21_V_per_m2": 1.39, "asymmetry": 0.79, "isotope": "49Ti", "quadrupole_coupling_size_MHz": 8.3, "highest_NQR_line_MHz": 1.66}, "Nb": {"Vzz_1e21_V_per_m2": 1.77, "asymmetry": 0.89, "isotope": "93Nb", "quadrupole_coupling_size_MHz": 13.7, "highest_NQR_line_MHz": 2.12}, "Cu": {"Vzz_1e21_V_per_m2": 2.08, "asymmetry": 0.54, "Vzz_axis": "along b", "isotope": "63Cu", "quadrupole_coupling_size_MHz": 11.1, "highest_NQR_line_MHz": 5.79}, "Zn": {"Vzz_1e21_V_per_m2": -3.93, "asymmetry": 0.36, "isotope": "67Zn", "quadrupole_coupling_size_MHz": 11.6, "highest_NQR_line_MHz": 3.39}}}, "structure": {"cell": {"a": 8.948, "b": 4.087, "c": 5.576, "beta": 92.47}, "sites": [["Ti", "4i", 0.4056, 0, 0.2874], ["Nb", "2a", 0, 0, 0], ["Cu", "4i", 0.131, 0, 0.4387], ["Zn", "4i", 0.2973, 0, 0.8209]], "relaxed_in": "r²SCAN", "starting_structure": "a calculated one from the Alexandria database"}, "ground_state": {"method": "r²SCAN", "program": "dft", "energy_above_hull_meV_per_atom": 77, "magnetic_order": "antiferromagnetic"}, "notes_on_the_results": {"notes": ["By Löwdin's projections, Cu's d orbitals hold 9.69 electrons, and dxy + dx²−y² − (dxz + dyz)/2 − dz² is +0.01, with z along the axis of Vzz. These counts move charge from anions to cations, so they compare only between sites with like neighbours, and to about 0.03 electron. A positive imbalance makes Vzz more positive, but uneven p orbitals, which aren't counted, often outweigh it.", "At Ti, Nb and Zn, a coarser mesh of k-points may change the gradient by up to a quarter, or by 0.04 × 10²¹ V/m² where it is small.", "Where the asymmetry is near 1, Vzz's sign and axis say little."]}, "run_times": {"this_property": ["r²SCAN single point with electric field gradients, 2 runs (14 atoms, spin-polarised): 61 s (480 k-points) and 1.9 min (1,029 k-points) on 16 vCPUs (AMD EPYC).", "r²SCAN single point (14 atoms, 480 k-points, spin-polarised): 71 s on 16 vCPUs (AMD EPYC).", "Together these used 65 vCPU-minutes."]}}